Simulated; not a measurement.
{"formula": "Ni3Mo2O8(TeO3)", "space_group": "C2/m", "property": "orbital make-up of the electronic states", "method": {"name": "r²SCAN+U (U = 2.4 eV on Ni and 2.7 eV on Mo), with Löwdin's projections of the states", "program": "our DFT code", "known_error": "In our tests on eleven compounds of Cr to Ni, VASP's U, which acts on other orbitals than our DFT code's, gave the d states 1 to 9 points more of the valence edge, in one made the lowest empty state another band's, and moved the d states' centre up by up to 0.4 eV and the anion's p down by up to 0.6 in the five where those were compared, while another choice of orbitals often changes a share by 10 to 60% of itself."}, "notes": ["Our DFT code projects the states on free atoms' orbitals, made orthogonal by Löwdin's method, and our own script averages over energy, so counts and shares are approximate.", "A shell's centre is the mean energy of the middle 80% of its filled states, over all its element's atoms, and its marks are the means around their 10% and 90% points. Its count includes its share of the bonds, so a formally empty shell has one too.", "What a shell has below the lowest energy that is counted, as in the 2s bands of N, O and F, is left out, so its count can be short.", "Energies are from the valence-band top, and states are counted down to −12 eV, or −17 for Te 5s. A shell may have gaps between its marks, so its centre is a mean and needn't be a level. Weight in a distant band can pull a mark far out, and the centre too.", "The U lowers the filled states of the shell that it acts on and raises the empty ones, so these figures depend on its size.", "The shares of the highest filled and the lowest empty state are means over any states that are degenerate with them. Those within 0.3 eV can differ, since a flatter band nearby can outweigh that state.", "The rest of the states lies in shells that aren't named, such as most elements' outer s, or in no orbital, as between the atoms. Most metals' empty p shells aren't projected on, so their neighbours' counts and shares take in part of that weight.", "These states are calculated without spin–orbit coupling, which would split Te 5p.", "The remaining notes are on the crystal's structure and ground state.", "In our tests on oxides of divalent Mn or Ni, the gap in r²SCAN with a U was mostly too narrow, by up to 1.8 eV.", "r²SCAN+U can choose the wrong magnetic order, or give one to a crystal that really has none."], "values": {"filled_shells": {"Ni 3d": {"electrons_per_atom": 8.2, "centre_eV": -2.49, "lower_mark_eV": -5.2, "upper_mark_eV": -0.7}, "Mo 4d": {"electrons_per_atom": 3.3, "centre_eV": -4.54, "lower_mark_eV": -6.1, "upper_mark_eV": -2.3}, "Te 5s": {"electrons_per_atom": 1.3, "centre_eV": -8.17, "lower_mark_eV": -10.0, "upper_mark_eV": -1.4}, "Te 5p": {"electrons_per_atom": 1.9, "centre_eV": -4.19, "lower_mark_eV": -6.1, "upper_mark_eV": -1.1}, "O 2p": {"electrons_per_atom": 4.9, "centre_eV": -3.01, "lower_mark_eV": -5.7, "upper_mark_eV": -0.7}}, "shares_within_0.3_eV_of_the_valence_band_top_percent": {"O 2p": 68, "Ni 3d": 25, "Te 5s": 2, "Te 5p": 2, "Mo 4d": 1, "the rest": 3}, "shares_within_0.3_eV_of_the_conduction_band_bottom_percent": {"Mo 4d": 53, "O 2p": 29, "Ni 3d": 10, "Te 5p": 2, "the rest": 6}, "shares_of_the_highest_filled_state_percent": {"O 2p": 68, "Ni 3d": 22, "Te 5s": 3, "Te 5p": 3, "Mo 4d": 1, "the rest": 2}, "shares_of_the_lowest_empty_state_percent": {"Mo 4d": 51, "O 2p": 29, "Ni 3d": 13, "Te 5p": 1, "the rest": 6}}, "structure": {"cell": {"a": 9.581, "b": 8.772, "c": 10.097, "beta": 103.41}, "sites": [["Ni", "4i", 0.2391, 0, 0.8901], ["Ni", "8j", 0.2379, 0.1755, 0.6322], ["Mo", "4g", 0, 0.2856, 0], ["Mo", "4i", 0.4667, 0, 0.2628], ["Te", "4i", 0.0841, 0, 0.3154], ["O", "4i", 0.1191, 0, 0.692], ["O", "4i", 0.3682, 0, 0.6052], ["O", "4i", 0.3943, 0, 0.0642], ["O", "8j", 0.1157, 0.1633, 0.9429], ["O", "8j", 0.1195, 0.3461, 0.1698], ["O", "8j", 0.1269, 0.3436, 0.6969], ["O", "8j", 0.1349, 0.1657, 0.4325]], "relaxed_in": "r²SCAN+U (U = 2.4 eV on Ni and 2.7 eV on Mo)", "starting_structure": "a measured one from the Crystallography Open Database"}, "ground_state": {"method": "r²SCAN+U", "program": "our DFT code", "energy_above_hull_meV_per_atom": 0, "magnetic_order": "antiferromagnetic"}, "run_times": {"this_property": ["Our DFT code, r²SCAN+U single point with density of states (68 atoms, 3×3×3 k-mesh, 294-point k-mesh for the density of states, spin-polarised): 7.5 min on 16 vCPUs (AMD EPYC)."]}}